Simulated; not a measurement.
{"formula": "KN3", "space_group": "I4/mcm", "property": "the electronic and static permittivities, Born charges and optical vibrations at Γ", "method": {"name": "the dielectric response, starting from the crystal as relaxed in HSEsol", "program": "our DFT code", "run_in": "HSEsol", "as_run": ["Our DFT code calculated the response to a field and the vibrations at Γ by perturbation theory in HSEsol, for the relaxed crystal."], "by_quantity": ["birefringence: HSEsol, of the electrons alone, at long wavelengths; in size", "refractive index: HSEsol, of the electrons alone, at long wavelengths"], "in_general": "Perturbation theory gives the electronic permittivity and, except in most magnets, the Born charges. Where it can't take the ground state's functional, another stands in. Harmonic vibrations give the ions' part. Against measurements, r²SCAN's electronic permittivity was typically 5% off (HSE06's 2%), at worst 31% high or 66% low, and the top frequency 3%. Across 120 crystals, r²SCAN's static permittivity was typically 4% off below 20, and 21% above. Our DFT code gives the electrons' response and force constants. A repeat uses VASP. Our own scripts take slopes where runs give only forces or Berry phases, impose symmetry and sum rules, find the modes, and apply Gonze and Lee's formulas."}, "notes": ["Our DFT code calculated the response to a field and the vibrations at Γ by perturbation theory in HSEsol, for the relaxed crystal."], "values": {"electronic_permittivity": 2.49, "static_permittivity": 5.6, "refractive_index": 1.578, "birefringence": 0.227, "lowest_optical_vibration_at_Γ_in_cm⁻¹": 96, "highest_vibration_at_Γ_without_the_longitudinal_shift_in_cm⁻¹": 2173, "highest_vibration_at_Γ_with_the_longitudinal_shift_in_cm⁻¹": 2244}, "structure": {"cell": {"a": 6.051, "c": 7.026}, "sites": [["K", "4a", 0, 0, 0.25], ["N", "4d", 0, 0.5, 0], ["N", "8h", 0.1361, 0.6361, 0]], "relaxed_in": "HSEsol", "starting_structure": "a measured one from the Crystallography Open Database"}, "notes_on_the_results": {"notes": ["Electronic permittivity ε∞, with the ions held: 2.72 in the plane of a and b and 2.03 along c, with a mean of 2.49. Well below the gap and above the vibrations, the mean gives a refractive index of 1.578, and the birefringence is 0.227, with the lower index for a field along c.", "Born charges in e, as means over directions: K +1.21, N1 +1.38 (principal values −0.04, +0.03 and +4.16), N2 −1.30 (principal values −2.69, −0.64 and −0.56).", "Static permittivity, with the ions free and the cell held: 6.00 in the plane of a and b and 4.84 along c, with a mean of 5.61. Of the 3.12 that the ions add to the mean, 1.74 comes from the vibration at 137 cm⁻¹ (kinetic energy 59% N and 41% K), 0.93 from that at 134 cm⁻¹ (52% K and 48% N) and 0.31 from that at 161 cm⁻¹ (89% N and 11% K). The polar vibrations' mean frequency, weighted by what each adds and taken over inverse squares, is 141 cm⁻¹.", "Optical vibrations at Γ, without the longitudinal shift, in cm⁻¹: 96, 109 (×2), 134*, 137* (×2), 146 (×2), 147, 158, 161* (×2), 209, 692*, 697* (×2), 699, 1428, 1430, 2173* (×2). Those marked * are infrared-active. The lowest one's kinetic energy is 100% N, and the highest one's 100% N. With the field that a long polar wave brings, the highest frequency in any direction is 2244 cm⁻¹."]}, "run_times": {"this_calculation": ["Our DFT code, HSEsol DFPT Γ-point phonons with their ground state (8 atoms, 4×4×4 k-mesh): 2.3 min on 16 vCPUs (AMD EPYC).", "Our DFT code, HSEsol single point (8 atoms, 3×3×3 k-mesh): 4 s on 16 vCPUs (AMD EPYC).", "Our DFT code, HSEsol DFPT permittivity and Born charges with their ground state (8 atoms, 3×3×3 k-mesh, 4×4×4 k-mesh for the field's response in a reduced basis, 3×3×3 k-mesh for the exact exchange in that response): 4.0 min on 16 vCPUs (AMD EPYC).", "Together these used 1.7 vCPU-hours."]}}